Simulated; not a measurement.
{"formula": "Cs3Sr2SnBr9", "space_group": "P-3m1", "property": "Mössbauer parameters", "of": {"nucleus": "119Sn"}, "method": {"name": "r²SCAN+rVV10", "program": "dft", "known_error": "In our tests its isomer shifts missed 27 measured ones by 0.12 mm/s on average, and its splittings were typically a quarter off, and too large for tin(II)."}, "notes": ["The parameters are for atoms at rest. Velocities are for the γ ray of 23.87 keV. The splitting has the sign of eQVzz, for the excited level's tabulated quadrupole moment Q of −132 mb (Stone, IAEA, INDC(NDS)-0833, 2021).", "The isomer shift is against CaSnO₃ or SnO₂, from the density at the nucleus by a straight line that is fitted to the measured shifts of 27 sites. How well it ranks similar crystals hasn't been tested.", "Spin–orbit coupling is left out, which can move the gradients at and beside Sn. In our tests it moved some heavy elements' by next to nothing, and Bi's in Bi₂Se₃ by over half.", "The remaining notes are on the crystal's structure and ground state.", "The gap of a halide in r²SCAN+rVV10 is typically 25 to 35% too narrow, by our tests.", "With spin–orbit coupling a gap in r²SCAN+rVV10 is usually too narrow, so it needn't be nearer the real one than the gap without."], "values": {"sites": {"Sn": {"isomer_shift_mm_per_s": 4.29, "quadrupole_splitting_mm_per_s": -0.01, "Vzz_1e21_V_per_m2": 0.125, "asymmetry": 0, "Vzz_axis": "along c"}}}, "structure": {"cell": {"a": 8.314, "c": 10.189}, "sites": [["Cs", "1a", 0, 0, 0], ["Cs", "2d", "1/3", "2/3", 0.338], ["Sr", "2d", "1/3", "2/3", 0.832], ["Sn", "1b", 0, 0, 0.5], ["Br", "3e", 0.5, 0, 0], ["Br", "6i", 0.1654, 0.8346, 0.6641]], "relaxed_in": "r²SCAN+rVV10", "starting_structure": "a calculated one from the Alexandria database"}, "ground_state": {"method": "r²SCAN+rVV10", "program": "dft", "energy_above_hull_meV_per_atom": 45, "magnetic_order": "none"}, "notes_on_the_results": {"notes": ["By Löwdin's projections, Sn's valence shell holds 1.93 s and 1.45 p electrons, of which the p orbital along the axis of Vzz holds 0.48 electrons, and the two across it 0.48 each on average. These counts move charge from anions to cations, so they compare only between sites with like neighbours, and to about 0.03 electron. In our tests an imbalance of under 0.2 electron followed the gradient poorly. In a few test crystals an s electron was worth about +3.6 mm/s of shift, and a p electron −0.4."]}, "run_times": {"this_property": ["r²SCAN+rVV10 single point with electric field gradients (15 atoms, 100 k-points): 15 s on 16 vCPUs (Intel Xeon).", "r²SCAN+rVV10 single point (15 atoms, 100 k-points): 15 s on 16 vCPUs (Intel Xeon).", "Together these used 8.0 vCPU-minutes."]}}